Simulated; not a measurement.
{"step": "CNH* → CN* + H*", "face": "PtSi(011)", "about": "Part of a network of reactions for the thermal atomic layer deposition of PtSi on itself. The slab was cut from the crystal at rev-vdW-DF2's lattice (a = 5.657, b = 3.626, c = 5.967 Å), and is 8.2 Å thick, with its lowest 50% of atoms held and Si outermost. In rev-vdW-DF2 it had the lowest surface energy of 37 endings of 9 low-index faces that aren't polar, each in its smallest cell, at chemical potentials midway between those of the film's equilibria with its two neighbouring solids. In rev-vdW-DF2's tests of this slab with Cl, CO and an adatom, a finer k-mesh than the energies' moved an energy of adsorption by up to 0.02 eV (1.4%), and more held layers by 0.11 eV (9.7%), where the percentages are of those energies' mean size.", "method": "Plane-wave PAW DFT in our DFT code. rev-vdW-DF2 made the structures and vibrations, from starts that learned potentials proposed, and r²SCAN+rVV10, optB88-vdW and RPBE are single points on those structures. optB88-vdW is close kin to rev-vdW-DF2, so their agreement shows little, and RPBE has no dispersion, so it binds large fragments too weakly. A star marks what is adsorbed. Each fragment is alone in its cell on a clean face, where a film that grows is crowded and rough. Energies are electronic, with no zero-point energy unless they say so. The slab is Pt48Si48, with its lowest 48 atoms held, in a cell of 1.58 nm² by 25 Å, with a dipole correction. Its k-mesh is 2×2 shifted for structures and 2×2 shifted for energies, which are extrapolated from a Gaussian smearing of 0.2 eV. Each energy had a search for lower electronic states. rev-vdW-DF2's also tested for a magnet, and the other methods have spin only where it found one. Wavenumbers are with the slab held still, so by the reduced mass the stretch of a bond to one of its atoms is too low, by up to about half where that atom is much the lighter. Reactants and products are each at their lowest found, and apart, from runs that aren't among those timed here. Atoms count as bonded within 1.22 times the sum of their covalent radii plus 0.1 Å, and hollows of different stacking aren't told apart.", "search": "The learned potential PET-MAD began 18 scans and 40 guesses with the bonds half made, and refined the lowest, which it also tried at 24 other places. Another learned potential climbed from 32 copies of the lowest tops. DFT tried 2 of the lowest paths, and a lower one may exist. Moves between sites and conformers are taken to be faster than the step. One calculator jumped between all these structures, which is the likely cause of any warning on its trajectory's energy.", "known_errors": ["Against 15 barriers of small molecules on Ru, Rh, Ir and NiAl, derived from measurements (three are those of functionals that match molecular beams, one of them RPBE), the mean absolute error was 0.41 eV (46% of the mean size) in rev-vdW-DF2, 0.50 (55%) in r²SCAN+rVV10, 0.35 (39%) in optB88-vdW and 0.16 (18%) in RPBE. On average rev-vdW-DF2 put the 7 from the gas 0.56 eV (77%) too low, the 5 splittings on the surface 0.29 eV (31%) too low and the 3 recombinations 0.28 eV (22%) too high. In rev-vdW-DF2, 29 differences between them of over 0.2 eV (0.87 on average) were 58% off, and 86% had the right sign. So rev-vdW-DF2 missed our pass mark (0.2 eV and 25%, with differences under 50% off and 85% right in sign). RPBE met it. Trends between faces are barely tested. No measured case had a halogen, a precursor or a large ligand, or was on Mo or a silicide.", "A random 162 steps were searched again on PET-MAD alone, about three times as hard and from another seed. In rev-vdW-DF2 its top was over 0.1 eV lower (about 14% of a typical barrier) in 24, and that much higher in 11. Only 10 of the lower ones were converged saddles that lead to the products, and those were at most 0.5 eV lower.", "As a test of the program alone, VASP made r²SCAN+rVV10 single points on the same structures for 1099 steps of smaller fragments without spin. Its barriers differed from our DFT code's by a mean 0.004 eV (0.6% of their mean size), and by at most 0.03."], "outcome": "The top is a saddle that was converged on DFT's forces, with a negative curvature along its mode. DFT relaxations from its two sides gave the structures before and after it. Those could stop at 0.05 eV/Å, so either may be a shelf and no true minimum. The saddle's mode hardly changes the reacting N–H distance, so it's mainly another motion, such as a turn, a slide or an approach to the slab.", "top_above_the_reactants_eV": {"rev-vdW-DF2": 0.23, "r²SCAN+rVV10": 0.26, "optB88-vdW": 0.23, "RPBE": 0.26, "range": "0.03 eV, 12% of their mean size (0.03 eV without RPBE)"}, "reaction_energy_eV": {"rev-vdW-DF2": -1.06, "r²SCAN+rVV10": -1.23, "optB88-vdW": -1.13, "RPBE": -1.17, "range": "0.17 eV, 15% of their mean size (0.17 eV without RPBE)", "signs": "agree"}, "rates": {"about": "By transition-state theory, at kT/h over the highest in free energy of the top and the two sides, with no tunnelling, diffusion or count of equivalent paths. Where two fragments meet, a constant is per site, and is to be multiplied by both coverages. The adsorbate's atoms vibrate harmonically on a rigid slab, with imaginary modes and those under 50 cm⁻¹ raised to that, which understates the entropy of what is loosely bound.", "°C": [200, 300, 400], "forward": {"rev-vdW-DF2_zero_point_change_to_the_top_eV": -0.03, "rev-vdW-DF2_prefactor_over_the_top_at_300_°C_per_s": "1.1e+12", "log10_rate_constant_per_s": {"rev-vdW-DF2": [9.9, 10.2, 10.5], "r²SCAN+rVV10": [9.5, 10.0, 10.3], "optB88-vdW": [9.9, 10.3, 10.5], "RPBE": [9.5, 10.0, 10.3], "range": [0.4, 0.3, 0.2], "range_without_RPBE": [0.4, 0.3, 0.2]}}, "backward": {"rev-vdW-DF2_zero_point_change_to_the_top_eV": 0.02, "rev-vdW-DF2_prefactor_over_the_top_at_300_°C_per_s": "2.3e+12", "log10_rate_constant_per_s": {"rev-vdW-DF2": [-1.7, 0.8, 2.5], "r²SCAN+rVV10": [-3.8, -1.0, 1.0], "optB88-vdW": [-2.4, 0.2, 2.0], "RPBE": [-3.2, -0.4, 1.5], "range": [2.1, 1.8, 1.5], "range_without_RPBE": [2.1, 1.8, 1.5]}}}, "in_rev-vdW-DF2": {"apart": {"CNH*": "C to 1 Si", "CN*": "C to 1 Si", "H*": "H to 1 Si"}, "along_the_path": {"before": {"eV_against_the_top_on_the_structures_mesh": -0.22, "parting_N2–H3_Å": 1.02, "bonded": "C to 1 Si"}, "top": {"eV_against_the_top_on_the_structures_mesh": 0.0, "parting_N2–H3_Å": 1.05, "bonded": "C to 1 Si"}, "after": {"eV_against_the_top_on_the_structures_mesh": -1.29, "parting_N2–H3_Å": 4.2, "bonded": "C to 1 Si; H to 1 Si"}}, "at_the_top": {"bonds_to_the_slab_Å": {"C1–Si(s)": [1.86]}, "own_bonds_Å": {"C1–N2": 1.19, "N2–H3": 1.05}, "bader_charge_e": -0.45, "bader_charges_e": {"C1": 0.35, "N2": -1.23, "H3": 0.43}, "work_function_eV": {"clean": 5.07, "with_it": 4.91}, "largest_move_of_a_slab_atom_Å": 0.16, "wavenumbers_cm-1": "126i 68 174 289 380 534 631 1915 2938", "structure_Å": "C1 0.00 0.00 1.61; N2 0.52 0.62 2.49; H3 1.35 1.26 2.45; Si(s) -0.11 -0.57 -0.16"}}, "run_times": ["a search for a fragment's poses with the learned potential PET-MAD (99 atoms): 256 s on 16 vCPUs (AMD EPYC).", "a search for a step's saddles with the learned potential PET-MAD (99 atoms): 2,490 s on 16 vCPUs (AMD EPYC).", "rev-vdW-DF2 search for a saddle and its ends in our DFT code, with the learned potential PET-MAD choosing the steps (99 atoms): 1,582 s on 16 vCPUs (Intel Xeon).", "rev-vdW-DF2 relaxation of a slab in our DFT code (96 atoms): 43 s on 16 vCPUs (AMD EPYC).", "rev-vdW-DF2 single point on a slab in our DFT code, with a search for lower electronic states, 3 runs (96 to 99 atoms): 25 to 295 s each on 16 vCPUs (AMD EPYC).", "r²SCAN+rVV10 single point on a slab in our DFT code, with a search for lower electronic states, 2 runs (96 to 99 atoms): 137 to 215 s each on 16 vCPUs (AMD EPYC, Intel Xeon).", "optB88-vdW single point on a slab in our DFT code, with a search for lower electronic states, 2 runs (96 to 99 atoms): 42 to 59 s each on 16 vCPUs (AMD EPYC).", "RPBE single point on a slab in our DFT code, with a search for lower electronic states, 2 runs (96 to 99 atoms): 25 to 29 s each on 16 vCPUs (AMD EPYC).", "searches for saddles and their ends with a learned potential, and not DFT (99 atoms): 37 s on one shared H100.", "rev-vdW-DF2 force constants of an adsorbate by finite differences in our DFT code (99 atoms): 454 s on 16 vCPUs (AMD EPYC)."]}